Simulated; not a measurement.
{"formula": "CdZnTe2", "space_group": "Cm", "property": "band gap", "method": {"name": "HSE06, without phonons or spin–orbit coupling, but for the values that name the coupling", "program": "dft", "known_error": "In our tests on 150 semiconductors to which it gave 1 to 4 eV, HSE06 missed the measured gap by 0.3 eV on average, and was up to about 1 eV too narrow in ionic ones."}, "notes": ["The change that spin–orbit coupling makes to the gap is from HSE06 made self-consistent with it.", "In our tests on 16 gaps under 4 eV, HSE06 with the coupling was 0.2 eV narrower than measured on average, and it can be 1 eV narrower in an ionic crystal."], "values": {"band_gap_eV": 1.83, "gap_type": "direct", "valence_top_at": "Γ", "conduction_bottom_at": "Γ", "least_direct_gap_eV": 1.83, "band_gap_with_spin_orbit_eV": 1.55, "least_direct_gap_with_spin_orbit_eV": 1.55}, "structure": {"cell": {"a": 14.74, "b": 4.433, "c": 7.747, "beta": 99.74}, "sites": [["Cd", "2a", 0, 0, 0], ["Cd", "2a", 0.2449, 0, 0.7371], ["Zn", "2a", 0.4938, 0, 0.4858], ["Zn", "2a", 0.7488, 0, 0.2468], ["Te", "2a", 0.1938, 0, 0.0712], ["Te", "2a", 0.4383, 0, 0.7911], ["Te", "2a", 0.6753, 0, 0.5347], ["Te", "2a", 0.9306, 0, 0.3174]], "relaxed_in": "r²SCAN+rVV10", "starting_structure": "a calculated one from the Alexandria database"}, "ground_state": {"method": "r²SCAN+rVV10", "program": "dft", "energy_above_hull_meV_per_atom": 8, "band_gap_eV": 1.4, "band_gap_with_spin_orbit_eV": 1.15, "magnetic_order": "none"}, "run_times": {"this_property": ["HSE06 single point with band energies (8 atoms, 72 k-points, bands at 1 k-point): 44 s on 16 vCPUs (AMD EPYC).", "HSE06 single point (8 atoms, 16 k-points): 9 s on 16 vCPUs (AMD EPYC).", "HSE06+SOC single point (8 atoms, 16 k-points): 51 s on 16 vCPUs (AMD EPYC).", "Together these used 28 vCPU-minutes."]}}